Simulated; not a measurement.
{"formula": "LiGa4AlTe8", "space_group": "P-42m", "property": "orbital make-up of the electronic states", "method": {"name": "r²SCAN+rVV10, with Löwdin's projections of the states", "program": "our DFT code", "known_error": "In our tests on 61 crystals, our DFT code and VASP agreed within 0.05 eV on a centre and 1 point on a share nine times in ten, but another choice of orbitals often changes a share by 10 to 60% of itself, and typically moves a centre by 0.1 eV, or by 0.3 for an early metal's d and 0.7 for a metal's p."}, "notes": ["Our DFT code projects the states on free atoms' orbitals, made orthogonal by Löwdin's method, and our own script averages over energy, so counts and shares are approximate.", "A shell's centre is the mean energy of the middle 80% of its filled states, over all its element's atoms, and its marks are the means around their 10% and 90% points. Its count includes its share of the bonds, so a formally empty shell has one too.", "Energies are from the valence-band top, and states are counted down to −17 eV. A shell may have gaps between its marks, so its centre is a mean and needn't be a level. Weight in a distant band can pull a mark far out, and the centre too.", "The shares of the highest filled and the lowest empty state are means over any states that are degenerate with them. Those within 0.3 eV can differ, since a flatter band nearby can outweigh that state.", "The rest of the states lies in shells that aren't named, such as most elements' outer s, or in no orbital, as between the atoms. Most metals' empty p shells aren't projected on, so their neighbours' counts and shares take in part of that weight.", "These states are calculated without spin–orbit coupling, which would split Te 5p.", "The remaining notes are on the crystal's structure and ground state.", "Without spin–orbit coupling, a narrow gap in r²SCAN+rVV10 of a compound of Sb, Te, Hg or Tl can be too wide as well as too narrow."], "structure": {"cell": {"a": 5.918, "c": 12.246}, "sites": [["Li", "1a", 0, 0, 0], ["Ga", "4m", 0, 0.5, 0.2501], ["Al", "1b", 0.5, 0.5, 0.5], ["Te", "4n", 0.2317, 0.2317, 0.3871], ["Te", "4n", 0.2659, 0.2659, 0.8749]], "relaxed_in": "r²SCAN+rVV10", "starting_structure": "a calculated one, made by putting other elements into a structure from the Materials Project or the Crystallography Open Database and relaxing it with the learned potential PET-OMat"}, "values": {"filled_shells": {"Ga 4s": {"electrons_per_atom": 1.2, "centre_eV": -7.15, "lower_mark_eV": -11.9, "upper_mark_eV": -4.5}, "Ga 4p": {"electrons_per_atom": 1.9, "centre_eV": null, "lower_mark_eV": null, "upper_mark_eV": -1.8}, "Al 3p": {"electrons_per_atom": 1.8, "centre_eV": null, "lower_mark_eV": null, "upper_mark_eV": -1.8}, "Te 5s": {"electrons_per_atom": 1.7, "centre_eV": -11.09, "lower_mark_eV": -12.2, "upper_mark_eV": -6.7}, "Te 5p": {"electrons_per_atom": 4.3, "centre_eV": -2.55, "lower_mark_eV": -5.6, "upper_mark_eV": -0.8}}, "shares_within_0.3_eV_of_the_valence_band_top_percent": {"Te 5p": 95, "Ga 4p": 2, "Te 5s": 1, "the rest": 2}, "shares_within_0.3_eV_of_the_conduction_band_bottom_percent": {"Te 5p": 43, "Ga 4s": 35, "Ga 4p": 7, "Te 5s": 4, "Al 3p": 2, "the rest": 9}, "shares_of_the_highest_filled_state_percent": {"Te 5p": 96, "Te 5s": 1, "Ga 4s": 1, "Ga 4p": 1, "the rest": 2}, "shares_of_the_lowest_empty_state_percent": {"Te 5p": 49, "Ga 4s": 37, "Ga 4p": 2, "the rest": 12}}, "ground_state": {"method": "r²SCAN+rVV10", "program": "our DFT code", "energy_above_hull_meV_per_atom": 19, "magnetic_order": "none"}, "notes_on_the_results": {"notes": ["Part of Ga 4p lies far down, among the s bands, which pull its lower mark down to −11.4 eV, and can pull its centre too, which comes out at −4.76 eV, so neither is given as a value.", "Part of Al 3p lies far down, among the s bands, which pull its lower mark down to −11.8 eV, and can pull its centre too, which comes out at −5.18 eV, so neither is given as a value."]}, "run_times": {"this_property": ["Our DFT code, r²SCAN+rVV10 single point with density of states (14 atoms, 75 k-points, 500-point k-mesh for the density of states): 22 s on 16 vCPUs (AMD EPYC)."]}}